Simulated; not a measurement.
{"formula": "BaCaPd2", "space_group": "Amm2", "property": "orbital make-up of the electronic states", "method": {"name": "r²SCAN, with Löwdin's projections of the states", "program": "our DFT code", "known_error": "In our tests on 61 crystals, our DFT code and VASP agreed within 0.05 eV on a centre and 1 point on a share nine times in ten, but another choice of orbitals often changes a share by 10 to 60% of itself, and typically moves a centre by 0.1 eV, or by 0.3 for an early metal's d and 0.7 for a metal's p."}, "notes": ["Our DFT code projects the states on free atoms' orbitals, made orthogonal by Löwdin's method, and our own script averages over energy, so counts and shares are approximate.", "A shell's centre is the mean energy of the middle 80% of its filled states, over all its element's atoms, and its marks are the means around their 10% and 90% points. Its count includes its share of the bonds, so a formally empty shell has one too.", "Energies are from the Fermi level, and states are counted down to −12 eV, or −17 for Ba 5p. A shell may have gaps between its marks, so its centre is a mean and needn't be a level. Weight in a distant band can pull a mark far out, and the centre too.", "Densities of states are of both spins, and are converged to about 5%, except beside narrow peaks and in dips. Those at the Fermi level are averaged over about 0.1 eV, so beside a steep edge they take in its tail.", "The rest of the states lies in shells that aren't named, such as most elements' outer s, or in no orbital, as between the atoms. Most metals' empty p shells aren't projected on, so their neighbours' counts and shares take in part of that weight.", "The empty d shells of Ba and Ca are projected on for the shares, and not for the counts.", "The d shells of Ba and Ca are wide enough to take in part of the neighbours' states, so their weight at the Fermi level can be too high.", "These states are calculated without spin–orbit coupling, which would split Ba 5p."], "values": {"filled_shells": {"Ba 5p": {"electrons_per_atom": 6.0, "centre_eV": -13.4, "lower_mark_eV": -13.6, "upper_mark_eV": -13.0}, "Pd 4d": {"electrons_per_atom": 9.7, "centre_eV": -2.46, "lower_mark_eV": -3.3, "upper_mark_eV": -1.5}}, "states_at_the_fermi_level_per_eV_per_atom": 0.18, "mean_states_per_eV_per_atom_in_ranges_from_the_fermi_level": {"−1.5 to 0 eV": 0.6, "−0.3 to 0 eV": 0.31, "0 to 0.3 eV": 0.19, "0 to 1.5 eV": 0.47}, "shares_at_the_fermi_level_percent": {"Ba 5d": 29, "Pd 4d": 18, "Ca 3d": 14, "the rest": 39}, "states_at_the_fermi_level_per_eV_per_atom_of_its_element": {"Ba 5d": 0.21, "Ca 3d": 0.1, "Pd 4d": 0.065}}, "structure": {"cell": {"a": 4.512, "b": 4.174, "c": 11.467}, "sites": [["Ba", "2a", 0, 0, 0], ["Ca", "2b", 0.5, 0, 0.2749], ["Pd", "2a", 0, 0, 0.7232], ["Pd", "2b", 0.5, 0, 0.5813]], "relaxed_in": "r²SCAN", "starting_structure": "a calculated one from the Alexandria database"}, "ground_state": {"method": "r²SCAN", "program": "our DFT code", "energy_above_hull_meV_per_atom": 40, "magnetic_order": "none"}, "notes_on_the_results": {"notes": ["Within 1.5 eV of the Fermi level the density of states, per eV and atom and averaged over about 0.1 eV, is highest (1.54) at the lower end of that range. Within 1.5 eV of the Fermi level it is lowest (0.13) at +0.05 eV."]}, "run_times": {"this_property": ["Our DFT code, r²SCAN single point with density of states, 2 runs (4 atoms, 648 k-points, 4,335-point k-mesh for the density of states): 24 to 26 s each on 16 vCPUs (AMD EPYC).", "Of these, the runs added for the analysis of the shells (methods run: r²SCAN) used 6.9 vCPU-minutes.", "Of these, the runs added for the analysis of the Fermi level (methods run: r²SCAN) used 6.4 vCPU-minutes.", "A calculation may also rest on runs that weren't added for it."]}}